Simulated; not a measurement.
{"formula": "Y2CoRhZn", "space_group": "Imm2", "property": "magnetocrystalline anisotropy and orbital moments", "method": {"name": "r²SCAN with spin–orbit coupling, in the projected form, by second variation, summed by tetrahedra", "program": "dft", "known_error": "On 20 ferromagnetic metals in our tests, given their measured structures and orders, it had the measured easy direction for 16 and the anisotropy constant within a factor of two for 10, but another order can reverse its sign. r²SCAN has no unique form for spins that can tilt. On 60 random magnets with small cells, in the DFT code but with smearing, older PAW data and coarser k-meshes, the spin–orbit part in its multicollinear form, which we trust less, differed from the projected form's by a median of 21%, and had the other sign for 6. In the projected form, second variation came within 10% of self-consistent runs for 56 of the 58 of those that had both."}, "notes": ["The anisotropy is for 0 K, and includes the dipolar energy. We haven't tested the orbital moments against measurements.", "The remaining notes are on the crystal's structure and ground state.", "r²SCAN puts the magnetic metals Cr, Fe and Co too low in energy beside many of their compounds, so one that has been made can seem unstable, most of all where that element is among its competing phases.", "r²SCAN can give a metal moments that are too large, or that the real one lacks, and can choose the wrong order."], "values": {"anisotropy_constant_MJ_per_m3": 0.099, "anisotropy_energy_meV_per_magnetic_atom": 0.059, "easy_axis": "[0.06 0 1]", "hard_axis": "b", "direction_is_clear_of_the_k_point_error": true, "orbital_moments_μB": {"spins along [0.06 0 1]": {"Y": -0.002, "Co": 0.073, "Rh": 0.012}, "spins along [1 0 −0.03]": {"Y": -0.004, "Co": 0.061, "Rh": 0.007}}}, "structure": {"cell": {"a": 4.2, "b": 8.245, "c": 5.555}, "sites": [["Y", "4d", 0, 0.2916, 0], ["Co", "2a", 0, 0, 0.2704], ["Rh", "2a", 0, 0, 0.7093], ["Zn", "2b", 0, 0.5, 0.5074]], "relaxed_in": "r²SCAN", "starting_structure": "a calculated one from the Open Quantum Materials Database"}, "ground_state": {"method": "r²SCAN", "program": "dft", "energy_above_hull_meV_per_atom": 54, "magnetic_order": "antiferromagnetic"}, "notes_on_the_results": {"notes": ["In the calculated order, spins are opposed in all of the Co–Co pairs at 4.20 Å and in half at 5.40 Å. The real crystal's pattern can be another.", "Spin–orbit coupling is added to the collinear state by second variation. In r²SCAN the spin moments within atomic spheres are Y ±0.04, Co ±1.28, Rh ±0.15 μB.", "The easiest direction is [0.06 0 1]. Spins along [1 0 −0.03] cost 0.059 meV per magnetic atom more, and along b, the hardest, 0.091. The barrier between the first two is K = 0.099 MJ/m³, to within about 0.006 from the k-points and how they are summed. The order has less symmetry than the crystal, and this is for the domain whose spins are reversed by the shortest step along [1 1 −1] and kept by that along [111].", "In meV per magnetic atom, the energy along [1 0 −0.03] less that along [0.06 0 1] is made of +0.063 from spin–orbit coupling in second variation with smearing, −0.007 from removing the smearing and +0.003 from the dipolar fields between the atoms (without a sample's shape). Half the change in each element's spin–orbit energy is Y −0.003, Co +0.055, Rh +0.011, Zn −0.005. That splits what two elements cause together equally between them, and would add up to the first part if second order were exact.", "Orbital moments are means over a site's atoms, projected on orthogonalised (Löwdin) atomic orbitals, in second variation, and positive where parallel to the atom's spin.", "The dipolar part is summed over the spin density of the run without spin–orbit coupling. It leaves out each atom's field on itself, taking an atom to be all the points that lie nearest to it. With touching spheres as the atoms, it would be +0.004 meV per magnetic atom, in place of +0.003.", "In its projected form, r²SCAN sees the spin density only along the direction that is being tested, so a tilt of the spins away from that direction has no exchange field.", "The finest k-mesh has 1,960 points. The directions' energies are summed on it by tetrahedra, which have no smearing but converge more slowly with the k-mesh. The density, the spin and orbital moments and the elements' shares have a Gaussian smearing of 0.1 eV. The PAW data and the cutoff, of 561 eV, are the defaults of the DFT code."]}, "run_times": {"this_property": ["r²SCAN single point (10 atoms, 245 k-points, spin-polarised): 80 s on 8 vCPUs (Intel Xeon).", "NumPy and SciPy, dipolar sum over the spin density: 7 s on 8 vCPUs (Intel Xeon).", "r²SCAN single point with force-theorem magnetic anisotropy, continued from the converged state (10 atoms, 245 k-points, 1,960-point k-mesh for the non-self-consistent bands, spin-polarised): 15 min on 8 vCPUs (Intel Xeon).", "Together these used 2.2 vCPU-hours."]}}